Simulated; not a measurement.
{"formula": "Ca2Ga3Al2", "space_group": "C2/m", "property": "optical response and colour of a metal", "method": {"name": "r²SCAN", "program": "dft", "known_error": "In our tests on 21 metals, its reflectance near 633 nm missed the measured one by 4 percentage points in the median, but by 19 to 28 in copper, TiN and AuAl₂, and in an earlier test by 38 in VN."}, "notes": ["The spectrum is that of independent particles, without local fields or spin–orbit coupling. The free electrons' damping isn't calculated, but taken as 0.1 eV. The transitions between bands are smeared by 0.1 eV, and their lifetimes, which would smooth peaks and dips, are left out.", "A reflectance is a flat surface's at normal incidence, and the colour is that of its mirror reflection in daylight. They and ε are means over polarisations. The film is free-standing and has that mean ε, and the sunlight is AM1.5G. The sphere is far smaller than the wavelength, and a value for a range is a mean over photon energy.", "The lowest plasmon is taken as the first energy at which ε₁ rises through zero with an ε₂ under 2, or under 5 if that zero is sharp. The strongest peak of energy loss can lie far higher. Over 8 eV ε₁ often grazes zero, so the plasmon can be many eV wide, and another zero could have counted. Its energy hasn't been tested against measurement."], "values": {"unscreened_plasma_energy_of_free_electrons_eV": 4.53, "least_unscreened_plasma_energy_over_polarisations_eV": 3.05, "polarisation_of_plasmon_and_onset": "in the direction in which the crystal conducts best", "lowest_plasmon_eV": 13.06, "interband_onset_eV": null, "reflectance_percent": {"450 nm": 61, "550 nm": 62, "633 nm": 62, "650 nm": 63}, "permittivity_at_633_nm": {"ε1": -0.51, "ε2": 27}, "interband_ε2": {"0.5 eV": 52, "0.75 eV": 46, "1 eV": 35, "1.25 eV": 28, "1.5 eV": 24, "2 eV": 27, "3 eV": 18, "5 eV": 5.4}, "plasmonic_quality_−ε1/ε2_at_633_nm": 0.02, "colour_CIELAB": {"L*": 83, "a*": 0, "b*": 1, "C*": 1}, "sunlight_absorbed_by_an_opaque_piece_percent": 38, "daylight_through_a_10_nm_film_percent": 17, "width_of_hyperbolic_range_eV": 0.0, "absorption_of_a_small_sphere_in_water_um2_per_um3": {"400 to 700 nm": 11, "700 to 1350 nm": 4.0}, "mean_interband_ε2_from_800_to_2500_nm": 37}, "structure": {"cell": {"a": 11.32, "b": 4.267, "c": 6.765, "beta": 116.04}, "sites": [["Ca", "4i", 0.3576, 0, 0.2197], ["Ga", "2a", 0, 0, 0], ["Ga", "4i", 0.0867, 0, 0.4271], ["Al", "4i", 0.3396, 0, 0.7165]], "relaxed_in": "r²SCAN", "starting_structure": "a calculated one from the Alexandria database"}, "ground_state": {"method": "r²SCAN", "program": "dft", "energy_above_hull_meV_per_atom": 83, "magnetic_order": "none"}, "notes_on_the_results": {"notes": ["The free electrons' plasma energy is 4.53 eV (5.6 at 46° from c, 4.5 along b and 3.1 at 20° from a). The plasmon is given for light polarised in the direction in which the crystal conducts best. With the transitions between bands, the lowest plasmon lies at 13.06 eV, where that polarisation's ε₁ rises through zero and ε₂, with the free electrons' part, is 0.13.", "Up to 8 eV, the mean ε₂ of the transitions between bands has a local peak of 54 at 0.6 eV. For light polarised in the direction in which the crystal conducts best, the ε₂ of the transitions between bands is already over 1 at 0.3 eV, the lowest energy that is looked at, so no onset is given. A clear window, in which it stays under 1 just above the plasmon, is looked for only where the plasmon lies under 5 eV.", "At 633 nm, by axis, ε is −18 + 20i at 47° from c, 4.7 + 24i at 21° from a and 12 + 37i along b. Depending on the polarisation, the reflectance runs from 54 to 73%, a contrast of 19 points.", "The absorption of a small sphere of it in water has no strong, clear peak between 0.5 and 5 eV, but rises to 86 μm² per μm³ by 5 eV. The sphere's plasmon needs ε₁ near −3.5 and a small ε₂.", "From 0.54 eV to 2.72 eV, ε₁ is negative for one polarisation and positive for another. But to count as hyperbolic it has to be larger in size than ε₂ in both, and no such range is 0.05 eV wide. Within that stretch it comes nearest at 1.69 eV, where ε is −23 + 29i at 51° from c and 18 + 23i along b."]}, "run_times": {"this_property": ["r²SCAN single point with independent-particle optics (7 atoms, 420 k-points, 87 bands, k·p interpolation between the k-points): 69 s on 4 vCPUs (AMD EPYC)."]}}